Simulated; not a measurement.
{"material": "amorphous Zr₄₁Hf₃₇Ge₂₂ oxide", "nominal_atomic_percent": {"Ge": 7.33, "Hf": 12.33, "O": 66.67, "Zr": 13.67}, "how_its_cells_were_made": "The learned potential PET-MAD-S 1.6 cooled 6 melts of about 100 atoms (starting temperature 4000 to 4400 K) at 87 to 97 K/ps, with its pressure corrected to DFT's, to 45% of their starting temperature, and then to 300 K in a few ps. VASP, in r²SCAN+rVV10 without spin, then relaxed each glass's atoms and volume at 0 K. Springs kept the hot anions from pairing. So fast a quench leaves more disorder than a real glass has, and the composition may really crystallise or unmix.", "cell": "Number 6 of 6. One cell's values scatter about the glass's.", "atoms_in_the_cell": {"Ge": 7, "Hf": 13, "O": 68, "Zr": 14}, "structure": {"method": "A learned potential's quench, last relaxed in r²SCAN+rVV10 by our DFT code.", "cubic_cell_side_angstrom": 10.903, "positions_angstrom": {"Ge": [[3.99, 10.08, 6.36], [2.92, 7.86, 0.73], [10.38, 4.47, 2.15], [3.79, 3.24, 9.29], [6.75, 4.59, 0.64], [4.45, 10.76, 1.1], [0.69, 6.76, 7.64]], "Hf": [[2.43, 0.19, 3.98], [1.24, 1.84, 7.33], [6.19, 7.64, 1.65], [4.91, 6.47, 9.18], [5.16, 4.37, 3.59], [0.44, 9.74, 6.26], [0.24, 7.77, 2.92], [8.46, 8.39, 4.34], [3.23, 5.03, 6.59], [5.94, 6.95, 5.95], [0.98, 10.35, 1.14], [7.67, 2.3, 2.94], [8.53, 10.48, 1.27]], "O": [[1.71, 9.49, 3.04], [1.23, 8.02, 1.09], [5.98, 2.44, 4.21], [4.24, 6.13, 4.75], [8.95, 1.65, 1.47], [3.49, 3.67, 2.81], [10.43, 8.93, 4.69], [10.32, 6.08, 6.66], [2.35, 9.46, 5.6], [7.1, 0.43, 2.56], [3.29, 0.94, 5.91], [10.69, 6.1, 1.61], [10.2, 9.6, 1.97], [3.34, 4.81, 8.66], [1.63, 3.73, 6.74], [8.03, 5.83, 0.66], [4.5, 8.39, 5.95], [7.17, 10.48, 7.82], [0.17, 2.6, 8.9], [4.15, 3.67, 5.43], [4.88, 0.19, 10.34], [7.88, 8.71, 2.32], [6.0, 7.82, 8.07], [7.88, 10.17, 5.05], [8.96, 4.0, 3.1], [5.14, 5.63, 7.24], [3.61, 3.28, 0.09], [7.86, 9.86, 10.4], [8.82, 1.63, 4.51], [1.63, 6.94, 3.95], [0.45, 5.66, 8.99], [5.73, 5.71, 1.9], [10.09, 0.24, 10.74], [0.81, 0.75, 5.29], [0.31, 8.43, 7.81], [6.32, 3.45, 1.97], [9.08, 4.46, 9.25], [9.61, 7.77, 9.93], [10.43, 3.87, 0.49], [1.17, 1.12, 2.67], [10.33, 4.13, 5.25], [2.24, 6.74, 6.84], [3.23, 7.13, 10.11], [7.01, 2.27, 6.69], [5.94, 4.94, 9.94], [3.94, 7.57, 2.13], [1.04, 9.68, 10.04], [8.27, 4.43, 6.95], [3.08, 9.68, 0.56], [0.76, 3.56, 2.88], [10.2, 2.14, 6.6], [1.52, 10.81, 7.79], [9.48, 6.73, 3.74], [6.22, 8.08, 4.0], [5.55, 9.64, 1.79], [6.73, 5.26, 4.73], [5.53, 0.02, 5.77], [4.17, 10.04, 8.13], [7.51, 3.14, 10.63], [7.95, 7.26, 5.9], [8.45, 1.86, 8.66], [2.84, 1.88, 8.66], [4.09, 9.91, 3.91], [3.76, 0.99, 2.25], [5.2, 2.81, 8.27], [1.97, 1.04, 0.18], [9.81, 10.45, 7.42], [5.77, 7.81, 10.63]], "Zr": [[5.14, 2.08, 6.06], [2.41, 2.62, 1.61], [3.33, 7.9, 4.18], [8.74, 5.37, 5.14], [6.17, 9.59, 9.15], [2.68, 10.84, 9.46], [9.5, 2.32, 10.36], [7.22, 3.47, 8.49], [8.34, 0.78, 6.63], [10.27, 4.15, 7.53], [10.03, 9.58, 9.31], [10.63, 2.37, 4.45], [6.1, 10.16, 3.89], [9.83, 5.91, 10.5]]}}, "density": {"method": "The volume that VASP's r²SCAN+rVV10 gave after the learned potential's quench.", "known_error": "It was 4% from the measured density (root mean square) in 45 oxide glasses and dense films.", "g_per_cm3": 6.65}, "thermal_conductivity": {"method": "Calculated by the harmonic theory of Allen and Feldman, in r²SCAN+rVV10 without spin, by our plane-wave PAW DFT code. That relaxed the cell's atoms again at its volume, to 0.003 eV/Å, and found its force constants by perturbation theory, at 500 eV and Γ. They were interpolated to 4×4×4 wavevectors, with the long-ranged forces of the Born charges. A mode's diffusivity sums its couplings to the others by the heat flux, and we gave that sum's delta function a Gaussian's standard deviation of 1.1 meV, which is four spacings of the lower half of the modes. The modes have Bose–Einstein statistics, and the structure is frozen at every temperature. Anharmonicity, the long free paths of sound waves, any electrons' heat and a film's interfaces are left out.", "known_error": "It usually reads low, and it failed its check on films. For about 55 bulk oxide glasses at room temperature, it gave a median 0.8 of the measured value, and 0.65 to 1.1 for eight in ten. About a quarter of those were measured as diffusivities, which we multiplied by our own heat capacities. For 19 oxide and nitride films the median was 0.8 too, but that range was 0.5 to 1.6, and it predicted the changes between one laboratory's films no better than assuming none. In–Zn and In–Ga–Zn oxides read 0.45 to 0.75, and no oxide of Hf or Zr could be checked. Other temperatures are nearly unchecked, and the cold values can be much lower still, as Si₃N₄'s was at 100 K.", "at_300_k_w_per_m_k": 0.847, "along_x_y_and_z_at_300_k_w_per_m_k": [0.824, 0.812, 0.905], "by_temperature_w_per_m_k": {"100 K": 0.414, "150 K": 0.578, "200 K": 0.698, "250 K": 0.784, "300 K": 0.847, "400 K": 0.926, "500 K": 0.97, "600 K": 0.997}}, "dielectric_response": {"method": "Perturbation theory in r²SCAN+rVV10 by our DFT code, on a shifted 2×2×2 mesh, with the ions' part from the harmonic modes at Γ. One soft mode can dominate that part in a cell.", "known_error": "These weren't themselves checked against measurements. In 356 oxide cells both constants were a median 2% above those of a method in VASP, whose static constant erred by about 25% against measured oxides. That one was 1.6 to 1.8 times too high for five of nine films with much La or Zr, and only 0.4 to 0.6 of the four highest measured constants, those of Nb₂O₅, SrTa₂O₆, LaLuO₃ and a bismuth borate.", "electronic_dielectric_constant": 4.21, "static_dielectric_constant": 19.0, "mean_born_charges_e": {"Ge": 3.66, "Hf": 4.96, "O": -2.36, "Zr": 5.05}}, "run_times": ["r²SCAN+rVV10 relaxation, perturbation theory with a field and Allen–Feldman sums in our DFT code (102 atoms): 881 s on 16 vCPUs (AMD EPYC)."]}